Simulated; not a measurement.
{"formula": "RbSr2CoO4", "space_group": "Cmcm", "property": "band gap", "method": {"name": "HSE06, without phonons or spin–orbit coupling", "program": "dft", "known_error": "In our tests on 44 magnetic insulators of 3d metals, HSE06 missed the measured gap, mostly an edge of absorption, by 0.7 eV on average, and was usually too wide."}, "notes": ["Whether the gap is direct is judged in the zone of the magnetic cell, which is twice as large as the crystal's primitive cell and folds its bands.", "Excitations within a partly filled d shell can absorb light far below this gap.", "The remaining notes are on the crystal's structure and ground state.", "r²SCAN+U can choose the wrong magnetic order, or give one to a crystal that really has none."], "values": {"band_gap_eV": 3.06, "gap_type": "indirect", "least_direct_gap_eV": 3.11, "sizes_of_the_largest_moments_within_atomic_spheres_μB": {"Co": 2.8, "O": 0.26}}, "structure": {"cell": {"a": 3.539, "b": 12.776, "c": 12.348}, "sites": [["Rb", "4c", 0, 0.0791, 0.25], ["Sr", "8f", 0, 0.3717, 0.0405], ["Co", "4c", 0, 0.8079, 0.25], ["O", "4a", 0, 0, 0], ["O", "4c", 0, 0.384, 0.25], ["O", "8f", 0, 0.2538, 0.619]], "relaxed_in": "r²SCAN+U (U = 2.3 eV on Co)", "starting_structure": "a calculated one from the Alexandria database"}, "ground_state": {"method": "r²SCAN+U", "program": "dft", "energy_above_hull_meV_per_atom": 21, "band_gap_eV": 1.65, "magnetic_order": "antiferromagnetic"}, "run_times": {"this_property": ["HSE06 single point with band energies (32 atoms, 12 k-points, bands at 7 k-points, spin-polarised): 43 s on 16 vCPUs (AMD EPYC)."]}}